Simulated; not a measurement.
{"formula": "BaTa2F11", "space_group": "Ibam", "property": "plasma frequency and Fermi velocity", "method": {"name": "r²SCAN", "program": "The DFT code and BoltzTraP2 26.3.1", "known_error": "In our tests on 28 metals, its plasma frequencies missed the measured ones by 13% in the median and were mostly too high, most of all in the magnets Fe and FeSn, at 1.7 and 2.6 times the measured."}, "notes": ["BoltzTraP2 interpolated the bands from 531 irreducible k-points. The sums over the Fermi surface are at 300 K, without spin–orbit coupling. The plasma frequency is Drude's, unscreened. All electrons are taken to have one mean free path λ, which isn't calculated. Correlations that make electrons heavier are left out.", "These are the figures of the magnetic order that is given, and can change much with that order.", "The remaining notes are on the crystal's structure and ground state.", "Without a U, r²SCAN can turn an insulating oxide or halide with moments into a metal.", "r²SCAN can give a metal moments that are too large, or that the real one lacks, and can choose the wrong order."], "caution": "Some of these results are doubtful; see the notes after them.", "structure": {"cell": {"a": 7.677, "b": 10.112, "c": 12.161}, "sites": [["Ba", "4a", 0, 0, 0.25], ["Ta", "8j", 0.1288, 0.3211, 0], ["F", "4d", 0.5, 0, 0], ["F", "8j", 0.1387, 0.7165, 0], ["F", "16k", 0.0943, 0.197, 0.1199], ["F", "16k", 0.2472, 0.0765, 0.3897]], "relaxed_in": "r²SCAN", "starting_structure": "a calculated one from the Alexandria database"}, "values": {"plasma_frequency_eV": 0.38, "rms_fermi_velocity_1e5_m_per_s": 1.4, "resistivity_times_mean_free_path_1e-16_ohm_m2": 494, "lowest_plasma_frequency_eV": 0.05, "highest_plasma_frequency_eV": 0.59, "resistivity_times_mean_free_path_along_best_axis_1e-16_ohm_m2": 215, "resistivity_times_mean_free_path_along_worst_axis_1e-16_ohm_m2": null, "spin_polarisation_of_current_percent": 100}, "ground_state": {"method": "r²SCAN", "program": "dft", "energy_above_hull_meV_per_atom": 81, "magnetic_order": "ferromagnetic", "kind_of_order_is_decided_in_this_method": false}, "notes_on_the_results": {"notes": ["The plasma frequency is 0.59 eV along b, 0.29 along a and 0.05 along c, with a root mean square of 0.38.", "The resistivity times λ is 215 × 10⁻¹⁶ Ω m² along b, 735 along a and 20000 along c, with a harmonic mean of 494. A product of over 999 isn't given as a value, since it is only rough, and the k-mesh's noise can make it far too low.", "The mean plasma frequency is 0.38 eV for the majority spin and 0.00 eV for the minority spin, which add in squares. In these sums the two spins have 0.05 and 0.00 states per eV and atom. With one relaxation time, the current's spin polarisation is 100%, in favour of the majority spin.", "A plasma frequency under 0.2 eV may be mostly the k-mesh's noise.", "In this method it has few carriers, whose number rests on a slight overlap of the bands, so these figures are only rough.", "The remaining notes are on the crystal's structure and ground state.", "The magnetic order is undecided, since the lowest states are too close to rank with confidence."]}, "run_times": {"this_property": ["r²SCAN single point with band energies, 7 runs (28 atoms, 240 k-points, spin-polarised): from 44 s (bands at 33 k-points) to 2.6 min (bands at 320 k-points) on 16 vCPUs (AMD EPYC), summing to 12 min.", "BoltzTraP2, band interpolation and Boltzmann transport, 4 runs (28 atoms, 7 bands): from 3 s (33 irreducible k-points) to 5 s (531 irreducible k-points) on 4 vCPUs (AMD EPYC), summing to 15 s.", "Together these used 3.3 vCPU-hours."]}}